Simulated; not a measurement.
{"series": "A free film of a compound in the phase polar orthorhombic (Pca2₁) with (001) faces, 2 layers of cations thick, at its crystal's own lattice, with 2 × (H2O taken up) on each face of the cell, with 1 × (H⁺ taken off on the polarisation's positive face and H⁺ added on its negative one) in the cell", "what_changes": "the compound", "about": "These values are gathered from the members' own records, and the series may have further members that aren't given here. A pair of members is compared in the methods that have both. The methods disagree on it if two put it in opposite orders, each by more than any stated margin, and it's otherwise too close to tell if one is within that margin. Signs are counted likewise. A percentage is null where the mean size is within the margin. Agreement between methods doesn't show that they're right.", "quantities": [{"quantity": "the mean surface energy of its two faces, against free H2O at 0 K, in J/m²", "methods_and_checks": ["Single points, in VASP unless another code is named, on r²SCAN+rVV10 structures that the learned potential PET-MAD searched, at 0 K with static nuclei. One-shot HSE06 is HSE06's energy and levels on r²SCAN+rVV10's orbitals, without self-consistency. It hasn't been checked against measurements. A search with twice the effort, from another seed, found a lower form, by over 0.02 J/m², in 3 of 34 films with an ending or moved ions that keep their phase. The largest gain was 0.09 J/m², or 8% of their mean surface energy. The records give the forms so found, but a film with no such start may have missed as much."], "members": [{"member": "HfO2", "note": "Its polar shift is only rough, and can be off by up to 40% of the crystal's. It's taken from its middle cations' bonded anions alone, as the film is too thin or too rearranged for their whole cages.", "r²SCAN+rVV10": -0.179, "r²SCAN": -0.217, "PBEsol": -0.267, "LDA": -0.586, "one-shot HSE06": -0.094, "HSE06": -0.1}, {"member": "ZrO2", "note": "Its polar shift is only rough, and can be off by up to 40% of the crystal's. It's taken from its middle cations' bonded anions alone, as the film is too thin or too rearranged for their whole cages.", "r²SCAN+rVV10": -0.184, "r²SCAN": -0.213, "PBEsol": -0.271, "LDA": -0.588, "one-shot HSE06": -0.09, "HSE06": -0.095}, {"member": "Hf0.5Zr0.5O2", "note": "Its polar shift is only rough, and can be off by up to 40% of the crystal's. It's taken from its middle cations' bonded anions alone, as the film is too thin or too rearranged for their whole cages.", "r²SCAN+rVV10": -0.181, "r²SCAN": -0.216, "PBEsol": -0.262, "LDA": -0.573, "one-shot HSE06": -0.095, "HSE06": -0.1}], "agreement": {"margin": 0.02, "all methods": {"on_each_member's_sign": {"agree": 3, "disagree": 0}, "on_each_pair's_order": {"agree": 0, "disagree": 0, "too_close_to_tell": 3}}, "r²SCAN against r²SCAN+rVV10": {"on_each_member's_sign": {"agree": 3, "disagree": 0}, "on_each_pair's_order": {"agree": 0, "disagree": 0, "too_close_to_tell": 3}, "mean_difference": -0.034, "mean_absolute_difference_as_percent_of_the_mean_size": 18.8, "mean_absolute_difference_in_changes_between_members_as_percent_of_their_mean_size": null}, "PBEsol against r²SCAN+rVV10": {"on_each_member's_sign": {"agree": 3, "disagree": 0}, "on_each_pair's_order": {"agree": 0, "disagree": 0, "too_close_to_tell": 3}, "mean_difference": -0.0853, "mean_absolute_difference_as_percent_of_the_mean_size": 47.1, "mean_absolute_difference_in_changes_between_members_as_percent_of_their_mean_size": null}, "LDA against r²SCAN+rVV10": {"on_each_member's_sign": {"agree": 3, "disagree": 0}, "on_each_pair's_order": {"agree": 0, "disagree": 0, "too_close_to_tell": 3}, "mean_difference": -0.401, "mean_absolute_difference_as_percent_of_the_mean_size": 221.1, "mean_absolute_difference_in_changes_between_members_as_percent_of_their_mean_size": null}, "one-shot HSE06 against r²SCAN+rVV10": {"on_each_member's_sign": {"agree": 3, "disagree": 0}, "on_each_pair's_order": {"agree": 0, "disagree": 0, "too_close_to_tell": 3}, "mean_difference": 0.0883, "mean_absolute_difference_as_percent_of_the_mean_size": 48.7, "mean_absolute_difference_in_changes_between_members_as_percent_of_their_mean_size": null}, "HSE06 against r²SCAN+rVV10": {"on_each_member's_sign": {"agree": 3, "disagree": 0}, "on_each_pair's_order": {"agree": 0, "disagree": 0, "too_close_to_tell": 3}, "mean_difference": 0.083, "mean_absolute_difference_as_percent_of_the_mean_size": 45.8, "mean_absolute_difference_in_changes_between_members_as_percent_of_their_mean_size": null}}}, {"quantity": "the film's energy over the compound's usual crystal, against free H2O at 0 K, in meV per cation", "methods_and_checks": ["Single points, in VASP unless another code is named, on r²SCAN+rVV10 structures that the learned potential PET-MAD searched, at 0 K with static nuclei. One-shot HSE06 is HSE06's energy and levels on r²SCAN+rVV10's orbitals, without self-consistency. It hasn't been checked against measurements. A search with twice the effort, from another seed, found a lower form, by over 0.02 J/m², in 3 of 34 films with an ending or moved ions that keep their phase. The largest gain was 0.09 J/m², or 8% of their mean surface energy. The records give the forms so found, but a film with no such start may have missed as much."], "members": [{"member": "HfO2", "note": "Its polar shift is only rough, and can be off by up to 40% of the crystal's. It's taken from its middle cations' bonded anions alone, as the film is too thin or too rearranged for their whole cages.", "r²SCAN+rVV10": -101.7, "r²SCAN": -116.0, "PBEsol": -158.2, "LDA": -430.2, "one-shot HSE06": -5.0, "HSE06": -8.9}, {"member": "ZrO2", "note": "Its polar shift is only rough, and can be off by up to 40% of the crystal's. It's taken from its middle cations' bonded anions alone, as the film is too thin or too rearranged for their whole cages.", "r²SCAN+rVV10": -118.4, "r²SCAN": -127.5, "PBEsol": -173.4, "LDA": -449.6, "one-shot HSE06": -12.4, "HSE06": -16.4}, {"member": "Hf0.5Zr0.5O2", "note": "Its polar shift is only rough, and can be off by up to 40% of the crystal's. It's taken from its middle cations' bonded anions alone, as the film is too thin or too rearranged for their whole cages.", "r²SCAN+rVV10": -109.9, "r²SCAN": -122.5, "PBEsol": -160.4, "LDA": -428.9, "one-shot HSE06": -11.3, "HSE06": -15.3}], "agreement": {"margin": 3.0, "all methods": {"on_each_member's_sign": {"agree": 3, "disagree": 0}, "on_each_pair's_order": {"agree": 1, "disagree": 0, "too_close_to_tell": 2}}, "r²SCAN against r²SCAN+rVV10": {"on_each_member's_sign": {"agree": 3, "disagree": 0}, "on_each_pair's_order": {"agree": 3, "disagree": 0}, "mean_difference": -12.0, "mean_absolute_difference_as_percent_of_the_mean_size": 10.9, "mean_absolute_difference_in_changes_between_members_as_percent_of_their_mean_size": 31.1}, "PBEsol against r²SCAN+rVV10": {"on_each_member's_sign": {"agree": 3, "disagree": 0}, "on_each_pair's_order": {"agree": 2, "disagree": 0, "too_close_to_tell": 1}, "mean_difference": -54.0, "mean_absolute_difference_as_percent_of_the_mean_size": 49.1, "mean_absolute_difference_in_changes_between_members_as_percent_of_their_mean_size": 35.9}, "LDA against r²SCAN+rVV10": {"on_each_member's_sign": {"agree": 3, "disagree": 0}, "on_each_pair's_order": {"agree": 2, "disagree": 0, "too_close_to_tell": 1}, "mean_difference": -326.0, "mean_absolute_difference_as_percent_of_the_mean_size": 296.6, "mean_absolute_difference_in_changes_between_members_as_percent_of_their_mean_size": 73.1}, "one-shot HSE06 against r²SCAN+rVV10": {"on_each_member's_sign": {"agree": 3, "disagree": 0}, "on_each_pair's_order": {"agree": 2, "disagree": 0, "too_close_to_tell": 1}, "mean_difference": 100.0, "mean_absolute_difference_as_percent_of_the_mean_size": 91.3, "mean_absolute_difference_in_changes_between_members_as_percent_of_their_mean_size": 55.7}, "HSE06 against r²SCAN+rVV10": {"on_each_member's_sign": {"agree": 3, "disagree": 0}, "on_each_pair's_order": {"agree": 2, "disagree": 0, "too_close_to_tell": 1}, "mean_difference": 96.5, "mean_absolute_difference_as_percent_of_the_mean_size": 87.7, "mean_absolute_difference_in_changes_between_members_as_percent_of_their_mean_size": 55.1}}}, {"quantity": "the film's gap, in eV", "methods_and_checks": ["Single points, in VASP unless another code is named, on r²SCAN+rVV10 structures that the learned potential PET-MAD searched, at 0 K with static nuclei. One-shot HSE06 is HSE06's energy and levels on r²SCAN+rVV10's orbitals, without self-consistency. The crystals' ionisation energies in HSE06, one-shot or self-consistent, against 9 from photoemission on oxides and GaN: 7% off on average (our mark is 10%), and 3 are too large in size; the changes between them are 71% off (mark 50%), and 24 of 27 go the right way. This missed our marks. A search with twice the effort, from another seed, found a lower form, by over 0.02 J/m², in 3 of 34 films with an ending or moved ions that keep their phase. The largest gain was 0.09 J/m², or 8% of their mean surface energy. The records give the forms so found, but a film with no such start may have missed as much. With hydrogen on the faces, the levels depend on which of several nearly tied arrangements is lowest. In 33 of our first 94 watered films with several forms, those within 0.1 eV of each other differed by over 0.5 eV in the vacuum's step, and by up to 1.9 eV, or 30% of an ionisation energy. One-shot gaps are wider than self-consistent ones by 10% in TiO2, 32% in CeO2, and within 5% of them in our other compounds that had both."], "members": [{"member": "HfO2", "note": "Its polar shift is only rough, and can be off by up to 40% of the crystal's. It's taken from its middle cations' bonded anions alone, as the film is too thin or too rearranged for their whole cages.", "r²SCAN+rVV10": 5.03, "one-shot HSE06": 5.99, "HSE06": 5.94}, {"member": "ZrO2", "note": "Its polar shift is only rough, and can be off by up to 40% of the crystal's. It's taken from its middle cations' bonded anions alone, as the film is too thin or too rearranged for their whole cages.", "r²SCAN+rVV10": 4.43, "one-shot HSE06": 5.7, "HSE06": 5.6}, {"member": "Hf0.5Zr0.5O2", "note": "Its polar shift is only rough, and can be off by up to 40% of the crystal's. It's taken from its middle cations' bonded anions alone, as the film is too thin or too rearranged for their whole cages.", "r²SCAN+rVV10": 4.71, "one-shot HSE06": 5.99, "HSE06": 5.89}], "agreement": {"margin": 0.05, "all methods": {"on_each_member's_sign": {"agree": 3, "disagree": 0}, "on_each_pair's_order": {"agree": 2, "disagree": 0, "too_close_to_tell": 1}}, "one-shot HSE06 against r²SCAN+rVV10": {"on_each_member's_sign": {"agree": 3, "disagree": 0}, "on_each_pair's_order": {"agree": 2, "disagree": 0, "too_close_to_tell": 1}, "mean_difference": 1.17, "mean_absolute_difference_as_percent_of_the_mean_size": 24.8, "mean_absolute_difference_in_changes_between_members_as_percent_of_their_mean_size": 53.3}, "HSE06 against r²SCAN+rVV10": {"on_each_member's_sign": {"agree": 3, "disagree": 0}, "on_each_pair's_order": {"agree": 2, "disagree": 0, "too_close_to_tell": 1}, "mean_difference": 1.09, "mean_absolute_difference_as_percent_of_the_mean_size": 23.0, "mean_absolute_difference_in_changes_between_members_as_percent_of_their_mean_size": 45.0}}}, {"quantity": "the crystal's ionisation energy through the film's faces, as their mean, in eV", "methods_and_checks": ["Single points, in VASP unless another code is named, on r²SCAN+rVV10 structures that the learned potential PET-MAD searched, at 0 K with static nuclei. One-shot HSE06 is HSE06's energy and levels on r²SCAN+rVV10's orbitals, without self-consistency. The crystals' ionisation energies in HSE06, one-shot or self-consistent, against 9 from photoemission on oxides and GaN: 7% off on average (our mark is 10%), and 3 are too large in size; the changes between them are 71% off (mark 50%), and 24 of 27 go the right way. This missed our marks. A search with twice the effort, from another seed, found a lower form, by over 0.02 J/m², in 3 of 34 films with an ending or moved ions that keep their phase. The largest gain was 0.09 J/m², or 8% of their mean surface energy. The records give the forms so found, but a film with no such start may have missed as much. With hydrogen on the faces, the levels depend on which of several nearly tied arrangements is lowest. In 33 of our first 94 watered films with several forms, those within 0.1 eV of each other differed by over 0.5 eV in the vacuum's step, and by up to 1.9 eV, or 30% of an ionisation energy. One-shot gaps are wider than self-consistent ones by 10% in TiO2, 32% in CeO2, and within 5% of them in our other compounds that had both."], "members": [{"member": "HfO2", "note": "Its polar shift is only rough, and can be off by up to 40% of the crystal's. It's taken from its middle cations' bonded anions alone, as the film is too thin or too rearranged for their whole cages.", "r²SCAN+rVV10": 6.1, "one-shot HSE06": 6.86, "HSE06": 6.83}, {"member": "ZrO2", "note": "Its polar shift is only rough, and can be off by up to 40% of the crystal's. It's taken from its middle cations' bonded anions alone, as the film is too thin or too rearranged for their whole cages.", "r²SCAN+rVV10": 6.04, "one-shot HSE06": 6.79, "HSE06": 6.78}, {"member": "Hf0.5Zr0.5O2", "note": "Its polar shift is only rough, and can be off by up to 40% of the crystal's. It's taken from its middle cations' bonded anions alone, as the film is too thin or too rearranged for their whole cages.", "r²SCAN+rVV10": 6.15, "one-shot HSE06": 6.9, "HSE06": 6.88}], "agreement": {"margin": 0.05, "all methods": {"on_each_member's_sign": {"agree": 3, "disagree": 0}, "on_each_pair's_order": {"agree": 1, "disagree": 0, "too_close_to_tell": 2}}, "one-shot HSE06 against r²SCAN+rVV10": {"on_each_member's_sign": {"agree": 3, "disagree": 0}, "on_each_pair's_order": {"agree": 2, "disagree": 0, "too_close_to_tell": 1}, "mean_difference": 0.753, "mean_absolute_difference_as_percent_of_the_mean_size": 12.4, "mean_absolute_difference_in_changes_between_members_as_percent_of_their_mean_size": 9.1}, "HSE06 against r²SCAN+rVV10": {"on_each_member's_sign": {"agree": 3, "disagree": 0}, "on_each_pair's_order": {"agree": 1, "disagree": 0, "too_close_to_tell": 2}, "mean_difference": 0.733, "mean_absolute_difference_as_percent_of_the_mean_size": 12.0, "mean_absolute_difference_in_changes_between_members_as_percent_of_their_mean_size": 9.1}}}, {"quantity": "the mean surface stress, in N/m", "methods_and_checks": ["Single points, in VASP unless another code is named, on r²SCAN+rVV10 structures that the learned potential PET-MAD searched, at 0 K with static nuclei. One-shot HSE06 is HSE06's energy and levels on r²SCAN+rVV10's orbitals, without self-consistency. It hasn't been checked against measurements. A search with twice the effort, from another seed, found a lower form, by over 0.02 J/m², in 3 of 34 films with an ending or moved ions that keep their phase. The largest gain was 0.09 J/m², or 8% of their mean surface energy. The records give the forms so found, but a film with no such start may have missed as much."], "members": [{"member": "HfO2", "note": "Its polar shift is only rough, and can be off by up to 40% of the crystal's. It's taken from its middle cations' bonded anions alone, as the film is too thin or too rearranged for their whole cages.", "r²SCAN+rVV10": -0.85}, {"member": "ZrO2", "note": "Its polar shift is only rough, and can be off by up to 40% of the crystal's. It's taken from its middle cations' bonded anions alone, as the film is too thin or too rearranged for their whole cages.", "r²SCAN+rVV10": -0.57}, {"member": "Hf0.5Zr0.5O2", "note": "Its polar shift is only rough, and can be off by up to 40% of the crystal's. It's taken from its middle cations' bonded anions alone, as the film is too thin or too rearranged for their whole cages.", "r²SCAN+rVV10": -0.79}]}, {"quantity": "the vacuum's level beside the polarisation's negative face, over that beside its positive one, in eV", "methods_and_checks": ["Single points, in VASP unless another code is named, on r²SCAN+rVV10 structures that the learned potential PET-MAD searched, at 0 K with static nuclei. One-shot HSE06 is HSE06's energy and levels on r²SCAN+rVV10's orbitals, without self-consistency. It hasn't been checked against measurements. A search with twice the effort, from another seed, found a lower form, by over 0.02 J/m², in 3 of 34 films with an ending or moved ions that keep their phase. The largest gain was 0.09 J/m², or 8% of their mean surface energy. The records give the forms so found, but a film with no such start may have missed as much. With hydrogen on the faces, the levels depend on which of several nearly tied arrangements is lowest. In 33 of our first 94 watered films with several forms, those within 0.1 eV of each other differed by over 0.5 eV in the vacuum's step, and by up to 1.9 eV, or 30% of an ionisation energy."], "members": [{"member": "HfO2", "note": "Its polar shift is only rough, and can be off by up to 40% of the crystal's. It's taken from its middle cations' bonded anions alone, as the film is too thin or too rearranged for their whole cages.", "r²SCAN+rVV10": 0.15, "r²SCAN": 0.16, "PBEsol": 0.16, "LDA": 0.16}, {"member": "ZrO2", "note": "Its polar shift is only rough, and can be off by up to 40% of the crystal's. It's taken from its middle cations' bonded anions alone, as the film is too thin or too rearranged for their whole cages.", "r²SCAN+rVV10": -0.35, "r²SCAN": -0.35, "PBEsol": -0.33, "LDA": -0.35}, {"member": "Hf0.5Zr0.5O2", "note": "Its polar shift is only rough, and can be off by up to 40% of the crystal's. It's taken from its middle cations' bonded anions alone, as the film is too thin or too rearranged for their whole cages.", "r²SCAN+rVV10": 0.18, "r²SCAN": 0.18, "PBEsol": 0.18, "LDA": 0.17}], "agreement": {"margin": 0.05, "all methods": {"on_each_member's_sign": {"agree": 3, "disagree": 0}, "on_each_pair's_order": {"agree": 2, "disagree": 0, "too_close_to_tell": 1}}, "r²SCAN against r²SCAN+rVV10": {"on_each_member's_sign": {"agree": 3, "disagree": 0}, "on_each_pair's_order": {"agree": 2, "disagree": 0, "too_close_to_tell": 1}, "mean_difference": 0.00333, "mean_absolute_difference_as_percent_of_the_mean_size": 1.5, "mean_absolute_difference_in_changes_between_members_as_percent_of_their_mean_size": 1.9}, "PBEsol against r²SCAN+rVV10": {"on_each_member's_sign": {"agree": 3, "disagree": 0}, "on_each_pair's_order": {"agree": 2, "disagree": 0, "too_close_to_tell": 1}, "mean_difference": 0.01, "mean_absolute_difference_as_percent_of_the_mean_size": 4.4, "mean_absolute_difference_in_changes_between_members_as_percent_of_their_mean_size": 3.8}, "LDA against r²SCAN+rVV10": {"on_each_member's_sign": {"agree": 3, "disagree": 0}, "on_each_pair's_order": {"agree": 2, "disagree": 0, "too_close_to_tell": 1}, "mean_difference": 0.0, "mean_absolute_difference_as_percent_of_the_mean_size": 2.9, "mean_absolute_difference_in_changes_between_members_as_percent_of_their_mean_size": 3.8}}}, {"quantity": "the polar shift in the film's middle, as a percentage of the crystal's", "methods_and_checks": ["Single points, in VASP unless another code is named, on r²SCAN+rVV10 structures that the learned potential PET-MAD searched, at 0 K with static nuclei. One-shot HSE06 is HSE06's energy and levels on r²SCAN+rVV10's orbitals, without self-consistency. It hasn't been checked against measurements. A search with twice the effort, from another seed, found a lower form, by over 0.02 J/m², in 3 of 34 films with an ending or moved ions that keep their phase. The largest gain was 0.09 J/m², or 8% of their mean surface energy. The records give the forms so found, but a film with no such start may have missed as much. With hydrogen on the faces, the levels depend on which of several nearly tied arrangements is lowest. In 33 of our first 94 watered films with several forms, those within 0.1 eV of each other differed by over 0.5 eV in the vacuum's step, and by up to 1.9 eV, or 30% of an ionisation energy."], "members": [{"member": "HfO2", "note": "Its polar shift is only rough, and can be off by up to 40% of the crystal's. It's taken from its middle cations' bonded anions alone, as the film is too thin or too rearranged for their whole cages."}, {"member": "ZrO2", "note": "Its polar shift is only rough, and can be off by up to 40% of the crystal's. It's taken from its middle cations' bonded anions alone, as the film is too thin or too rearranged for their whole cages."}, {"member": "Hf0.5Zr0.5O2", "note": "Its polar shift is only rough, and can be off by up to 40% of the crystal's. It's taken from its middle cations' bonded anions alone, as the film is too thin or too rearranged for their whole cages."}]}]}